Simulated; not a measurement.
{"formula": "AgCuAs2O6", "space_group": "C2/c", "property": "electric field gradients and quadrupole couplings", "method": {"name": "r²SCAN", "program": "dft", "known_error": "In our tests on 74 crystals, 83 quadrupole couplings of various elements lay typically 10% from the measured ones, and within 25% four times in five, though small ones can be far off."}, "notes": ["The gradients are for atoms at rest. Vzz is the tensor's principal value of largest size. A coupling is the size of eQVzz/h, for the isotope's tabulated quadrupole moment Q (Stone, IAEA, INDC(NDS)-0833, 2021). A site's number counts its element's sites in the structure's order.", "The remaining notes are on the crystal's structure and ground state.", "r²SCAN binds monovalent Cu in oxides too weakly against divalent Cu and the metal, by about 0.1 eV for each Cu atom in our test against measurement. So it makes Cu₂O unstable against CuO and Cu, though the real one is stable.", "r²SCAN puts Cu's and Ag's filled d levels too high, so such a compound's gap is typically 0.8 to 1.5 eV too narrow, and can close."], "caution": "Some of these results are doubtful; see the notes after them.", "values": {"sites": {"Ag": {"Vzz_1e21_V_per_m2": 5.76, "asymmetry": 0.97}, "Cu": {"Vzz_1e21_V_per_m2": -5.8, "asymmetry": 0.1, "Vzz_axis": "towards a neighbouring O", "isotope": "63Cu", "quadrupole_coupling_size_MHz": 30.9, "highest_NQR_line_MHz": 15.5}, "As": {"Vzz_1e21_V_per_m2": -15.5, "asymmetry": 0.47, "isotope": "75As", "quadrupole_coupling_size_MHz": 117, "highest_NQR_line_MHz": 60.4}, "O1": {"Vzz_1e21_V_per_m2": 14.7, "asymmetry": 0.4, "isotope": "17O", "quadrupole_coupling_size_MHz": 9.07, "highest_NQR_line_MHz": 2.64}, "O2": {"Vzz_1e21_V_per_m2": 15.0, "asymmetry": 0.08, "isotope": "17O", "quadrupole_coupling_size_MHz": 9.26, "highest_NQR_line_MHz": 2.78}, "O3": {"Vzz_1e21_V_per_m2": 14.6, "asymmetry": 0.64, "isotope": "17O", "quadrupole_coupling_size_MHz": 9.03, "highest_NQR_line_MHz": 2.54}}}, "structure": {"cell": {"a": 10.716, "b": 10.468, "c": 5.182, "beta": 106.85}, "sites": [["Ag", "4e", 0, 0.0991, 0.25], ["Cu", "4e", 0, 0.7402, 0.25], ["As", "8f", 0.2007, 0.4125, 0.2078], ["O", "8f", 0.1198, 0.2787, 0.0983], ["O", "8f", 0.1382, 0.0901, 0.6966], ["O", "8f", 0.1404, 0.4618, 0.4753]], "relaxed_in": "r²SCAN", "starting_structure": "a calculated one from the Alexandria database"}, "ground_state": {"method": "r²SCAN", "program": "dft", "energy_above_hull_meV_per_atom": 97, "magnetic_order": "none"}, "notes_on_the_results": {"notes": ["By Löwdin's projections, Cu's d orbitals hold 9.73 electrons, and dxy + dx²−y² − (dxz + dyz)/2 − dz² is +0.21, with z along the axis of Vzz. These counts move charge from anions to cations, so they compare only between sites with like neighbours, and to about 0.03 electron. A positive imbalance makes Vzz more positive, but uneven p orbitals, which aren't counted, often outweigh it.", "Where the asymmetry is near 1, Vzz's sign and axis say little."]}, "run_times": {"this_property": ["r²SCAN single point with electric field gradients (20 atoms, 144 k-points): 12 s on 16 vCPUs (AMD EPYC).", "r²SCAN single point (20 atoms, 144 k-points): 19 s on 16 vCPUs (AMD EPYC).", "Together these used 8.3 vCPU-minutes."]}}